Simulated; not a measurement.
{"fragment": "cyclo[C(CH3)(O)CHCHCHCH]", "formula": "C6H7O", "face": "Rh(111)", "about": "Part of a network of reactions for the thermal atomic layer deposition of Rh on itself. The slab was cut from the crystal at rev-vdW-DF2's lattice (a = 3.811 Å), and is 6.6 Å thick, with its lowest 50% of atoms held. In rev-vdW-DF2's tests of this slab with Cl, CO and an adatom, a finer k-mesh than the energies' moved an energy of adsorption by up to 0.01 eV (0.6%), a wider cell (where the site was the same) by 0.04 eV (2.1%), and more held layers by 0.06 eV (3.0%), where the percentages are of those energies' mean size. The clean slab has no moment in rev-vdW-DF2, but r²SCAN+rVV10 has a magnetic state that is 3 meV an atom lower, which isn't used.", "method": "Plane-wave PAW DFT. rev-vdW-DF2 made the structures and vibrations, from starts that learned potentials proposed, and r²SCAN+rVV10, optB88-vdW and RPBE are single points on those structures. optB88-vdW is close kin to rev-vdW-DF2, so their agreement shows little, and RPBE has no dispersion, so it binds large fragments too weakly. A star marks what is adsorbed. Each fragment is alone in its cell on a clean face, where a film that grows is crowded and rough. Energies are electronic, with no zero-point energy unless they say so. The slab is Rh64, with its lowest 32 atoms held, in a cell of 1.01 nm² by 25 Å, with a dipole correction. Its k-mesh is 2×2 shifted for structures and 3×3 shifted for energies, which are extrapolated from a Gaussian smearing of 0.2 eV. Each energy had a search for lower electronic states. rev-vdW-DF2's also tested for a magnet, and the other methods have spin only where it found one. Free molecules and solids were relaxed in rev-vdW-DF2 too, in cells and meshes of their own, and each method has one cutoff for them and the slab. Atoms count as bonded within 1.22 times the sum of their covalent radii plus 0.1 Å, and hollows of different stacking aren't told apart. Wavenumbers are with the slab held still, so by the reduced mass the stretch of a bond to one of its atoms is too low, by up to about half where that atom is much the lighter.", "search": "The learned potential PET-MAD relaxed 112 starts, which were made by docking it at random sites. It then tried 96 changes to the lowest. Another learned potential relaxed 144 more starts. DFT relaxed 5 of the proposed structures.", "known_errors": ["Against 9 binding energies of H, O and small molecules on Ru, Rh and Ir, derived from measurements, the mean absolute error was 0.33 eV (29% of the mean size) in rev-vdW-DF2, 0.49 (43%) in r²SCAN+rVV10, 0.33 (29%) in optB88-vdW and 0.29 (25%) in RPBE. In rev-vdW-DF2, all of them were too strong. RPBE's error is mostly that of NH₃ and two alkanes, which it binds too weakly or not at all. In rev-vdW-DF2, 7 differences between them of over 0.2 eV (0.61 on average) were 25% off, and 100% had the right sign. So rev-vdW-DF2 missed our pass mark (0.2 eV and 25%, with differences under 50% off and 85% right in sign). Trends between faces are barely tested. No measured case had a halogen, a precursor or a large ligand, or was on Mo or a compound.", "A random 75 early fragments were searched again, about three times as hard and from another seed. In rev-vdW-DF2 that found a state over 0.1 eV lower (3% of a mean formation energy) in 6 of them, by at most 0.8 eV. The larger ones among them had had about 50 to 65 starts on PET-MAD, where later ones have 112."], "first_starts_that_became_something_else_on_PET-MAD": {"CH3C(O)CHCHCHCH*": 12, "[CH3][C]12[CH][CH][CH][CH]1[O]2*": 5, "cyclo[C(CH3)(O)CHCCHCH]* + H*": 1, "cyclo[C(CH3)(O)CCHCHCH]* + H*": 1}, "formation_energy_eV": {"reaction": "6 CH4(g) + H2O(g) → cyclo[C(CH3)(O)CHCHCHCH]* + 9.5 H2(g)", "rev-vdW-DF2": 5.2, "r²SCAN+rVV10": 5.73, "optB88-vdW": 5.21, "RPBE": 7.8, "range": "2.60 eV, 43% of their mean size (0.53 eV without RPBE)", "signs": "agree"}, "in_rev-vdW-DF2": {"bonded": "O to 1 Rh; C to 1 Rh (×4)", "bonds_to_the_slab_Å": {"O6–Rh(s)": [1.97], "C7–Rh(s)": [2.09], "C9–Rh(s)": [2.17], "C11–Rh(s)": [2.22], "C13–Rh(s)": [2.15]}, "own_bonds_Å": {"C1–C5": 1.54, "C5–O6": 1.42, "C5–C7": 1.55, "C7–C9": 1.48, "C9–C11": 1.47, "C5–C13": 1.53, "C11–C13": 1.42}, "bader_charge_e": -0.52, "bader_charges_e": {"C1": 0.02, "C5": 0.54, "O6": -0.92, "C7": -0.1, "C9": -0.1, "C11": -0.09, "C13": -0.09}, "work_function_eV": {"clean": 5.43, "with_it": 4.66}, "d_band_centre_of_the_bonded_atoms_when_clean_eV": -1.77, "largest_move_of_a_slab_atom_Å": 0.18, "wavenumbers_cm-1": "72 110 123 190 224 240 312 362 409 442 515 571 593 633 699 775 786 823 887 899 910 932 952 976 1017 1033 1097 1130 1195 1242 1294 1334 1343 1422 1434 2939 2990 3004 3017 3021 3039 3058", "poses_and_their_eV_above_it_on_the_structures_mesh": [["O to 1 Rh; C to 1 Rh (×4)", 0.0], ["O to 1 Rh; C to 1 Rh (×4)", 0.03], ["O to 2 Rh; C to 1 Rh (×4)", 0.06], ["O to 1 Rh; C to 1 Rh (×4)", 0.17]], "structure_Å": "C1 0.00 0.00 4.08; H2 0.91 0.28 4.63; H3 -0.34 -0.98 4.43; H4 -0.79 0.74 4.28; C5 0.27 -0.05 2.57; O6 -0.97 -0.39 1.96; C7 0.90 1.28 2.09; H8 0.52 2.19 2.57; C9 2.37 1.10 2.08; H10 3.04 1.80 2.61; C11 2.62 -0.35 2.16; H12 3.59 -0.76 2.44; C13 1.38 -1.05 2.26; H14 1.31 -2.07 2.64; Rh(s) -0.86 -0.91 0.06; Rh(s) 0.51 1.47 0.04; Rh(s) 3.18 1.44 0.09; Rh(s) 1.87 -0.97 0.17"}, "run_times": ["a search for a fragment's poses with the learned potential PET-MAD (78 atoms): 1,155 s on 16 vCPUs (Intel Xeon).", "relaxations with a learned potential, and not DFT (78 atoms): 20 s on one shared H100.", "rev-vdW-DF2 relaxation of a slab, 6 runs (64 to 78 atoms): 27 to 601 s each on 16 vCPUs (AMD EPYC, Intel Xeon).", "rev-vdW-DF2 single point on a slab, with a search for lower electronic states, 4 runs (64 to 78 atoms): 18 to 1,403 s each on 16 vCPUs (AMD EPYC, Intel Xeon).", "r²SCAN+rVV10 single point on a slab, with a search for lower electronic states, 2 runs (64 to 78 atoms): 101 to 636 s each on 16 vCPUs (AMD EPYC, Intel Xeon).", "optB88-vdW single point on a slab, with a search for lower electronic states, 2 runs (64 to 78 atoms): 40 to 213 s each on 16 vCPUs (AMD EPYC, Intel Xeon).", "RPBE single point on a slab, with a search for lower electronic states, 2 runs (64 to 78 atoms): 29 to 42 s each on 16 vCPUs (AMD EPYC).", "rev-vdW-DF2 force constants of an adsorbate by finite differences in the DFT code, 3 runs (78 atoms): 639 to 1,256 s each on 16 vCPUs (Intel Xeon)."]}